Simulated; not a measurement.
{"formula": "Cs2Te2O5", "space_group": "Pbca", "property": "spin–orbit splittings at the band edges", "method": {"name": "r²SCAN with spin–orbit coupling", "program": "dft", "known_error": "In our tests on 11 semiconductors with no atom heavier than tellurium, r²SCAN's split-off energies were typically 5% under the measured ones (in Carrier and Wei, arXiv:cond-mat/0403409), while its gaps are usually too narrow, and its spin splittings have had only one test against measurement (Sakano et al., arXiv:1205.3005)."}, "notes": ["The bands, and so the gap, were made self-consistent with spin–orbit coupling, with no atom moved.", "The crystal has an inversion, which with time reversal keeps every level twofold, so no band's spins are split.", "The remaining notes are on the crystal's structure and ground state.", "The gap in r²SCAN is typically 20 to 30% too narrow, by our tests.", "With spin–orbit coupling a gap in r²SCAN is usually too narrow, so it needn't be nearer the real one than the gap without."], "caution": "The crystal's structure or ground state is in some doubt; see the notes after the results.", "values": {"r²SCAN_gap_without_the_coupling_eV": 3.14, "r²SCAN_gap_with_the_coupling_eV": 2.95, "valence_top_at": "Γ", "conduction_bottom_at": "Γ", "valence_spin_splitting_meV": 0, "valence_spin_splitting_coefficient_α_eV_Å": 0, "conduction_spin_splitting_meV": 0, "conduction_spin_splitting_coefficient_α_eV_Å": 0}, "structure": {"cell": {"a": 10.828, "b": 12.108, "c": 12.102}, "sites": [["Cs", "8c", 0.2153, 0.0044, 0.0047], ["Cs", "8c", 0.2485, 0.2473, 0.7528], ["Te", "8c", 0.0003, 0.2386, 0.4904], ["Te", "8c", 0.0041, 0.012, 0.2614], ["O", "8c", 0.0122, 0.6499, 0.6133], ["O", "8c", 0.0138, 0.6153, 0.3501], ["O", "8c", 0.0292, 0.611, 0.1109], ["O", "8c", 0.1685, 0.2289, 0.5063], ["O", "8c", 0.1727, 0.0016, 0.2713]], "relaxed_in": "r²SCAN", "starting_structure": "a calculated one from the Materials Project"}, "ground_state": {"method": "r²SCAN", "program": "dft", "energy_above_hull_meV_per_atom": 0, "magnetic_order": "none"}, "notes_on_the_results": {"notes": ["Without the coupling, neither edge is a threefold level that lies clear of the other bands, so no split-off energy is given.", "The remaining notes are on the crystal's structure and ground state.", "The ground state's band edges weren't searched for again with spin–orbit coupling, so its gap with that may be too wide."]}, "run_times": {"this_property": ["r²SCAN+SOC single point with band energies (72 atoms, 8 k-points, with a search for the band edges over many further k-points): 2.2 min on 16 vCPUs (Intel Xeon)."]}}